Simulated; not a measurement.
{"formula": "Hg2Ta2O7", "space_group": "Fd-3m", "property": "band gap under pressure", "method": {"name": "r²SCAN, from cells of slightly less and more volume with the shape and atoms relaxed, at 0 K", "program": "dft", "known_error": "In our tests of r²SCAN on nine mostly stiff crystals without moments, the gap's dE/d ln V was on average 1.0 eV from the measured one and its dE/dP 7 meV per GPa, though a soft crystal's error per GPa can be many times that."}, "notes": ["The slopes leave out spin–orbit coupling, which can change them."], "structure": {"origin_choice": 2, "cell": {"a": 10.482}, "sites": [["Hg", "16c", 0, 0, 0], ["Ta", "16d", 0.5, 0.5, 0.5], ["O", "8a", 0.125, 0.125, 0.125], ["O", "48f", 0.4353, 0.125, 0.125]], "relaxed_in": "r²SCAN", "starting_structure": "a calculated one from the Open Quantum Materials Database"}, "values": {"gap_slope_with_pressure_meV_per_GPa": 20.7, "gap_slope_with_log_volume_eV": -3.67, "least_direct_gap_slope_with_log_volume_eV": -5.24, "hydrostatic_bulk_modulus_GPa": 177}, "ground_state": {"method": "r²SCAN", "program": "dft", "energy_above_hull_meV_per_atom": 0, "band_gap_eV": 1.07, "band_gap_with_spin_orbit_eV": 0.98, "magnetic_order": "none"}, "notes_on_the_results": {"notes": ["With 2% less and more volume (steps of 0.02 in ln V), and the shape and atoms relaxed, the pressure changes by +3.69 and −3.40 GPa, which is a bulk modulus of 177 GPa.", "The r²SCAN gap changes by +71 meV when squeezed and by −76 meV when stretched, so dE/d ln V is −3.67 eV and dE/dP is 20.7 meV per GPa.", "The least direct gap changes by +105 meV when squeezed and by −104 meV when stretched, so its dE/d ln V is −5.24 eV and its dE/dP is 29.6 meV per GPa.", "The remaining notes are on the crystal's structure and ground state.", "At its size, the gap in r²SCAN is typically 20 to 40% too narrow, by our tests, and can be under half the real one."]}, "run_times": {"this_property": ["r²SCAN relaxation in a fixed cell, 3 runs (22 atoms, 5×5×5 k-mesh): from 5 s (2 steps) to 9 s (3 steps) on 16 vCPUs (Intel Xeon), summing to 22 s.", "r²SCAN single point with band energies, 3 runs (22 atoms, bands at 9 k-points): from 11 s (3×3×3 k-mesh) to 15 s (5×5×5 k-mesh) on 4 vCPUs (Intel Xeon), summing to 38 s.", "Together these used 8.4 vCPU-minutes."]}}